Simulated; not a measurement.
{"formula": "KCeMgBr6", "space_group": "P-31c", "property": "band gap", "method": {"name": "HSE06, without phonons or spin–orbit coupling", "program": "dft", "known_error": "We have no test on such magnets, and in our tests on 44 magnetic insulators of 3d metals HSE06 missed the measured gap by 0.7 eV on average."}, "notes": ["HSE06's band edges were sought on its k-mesh, at points where the ground state's bands lie at or near their edges, and where its own levels pointed to a narrower gap. So a place that symmetry doesn't fix is usually taken from those bands, and is only rough.", "Coordinates of k are in the reciprocal axes of the conventional cell.", "The remaining notes are on the crystal's structure and ground state.", "r²SCAN+U can choose the wrong magnetic order, or give one to a crystal that really has none."], "caution": "The crystal's structure or ground state is in some doubt; see the notes after the results.", "structure": {"cell": {"a": 7.28, "c": 14.119}, "sites": [["K", "2b", 0, 0, 0], ["Ce", "2c", "1/3", "2/3", 0.25], ["Mg", "2d", "2/3", "1/3", 0.25], ["Br", "12i", 0.0241, 0.3778, 0.6376]], "relaxed_in": "r²SCAN+U (U = 1 eV on Ce)", "starting_structure": "a calculated one from the Alexandria database"}, "values": {"band_gap_eV": 4.81, "gap_type": "direct", "valence_top_at": "near k = (0.33, 0.33, 0.01)", "conduction_bottom_at": "near k = (0.33, 0.33, 0.01)", "least_direct_gap_eV": 4.81, "sizes_of_the_largest_moments_within_atomic_spheres_μB": {"Ce": 0.99}}, "ground_state": {"method": "r²SCAN+U", "program": "dft", "energy_above_hull_meV_per_atom": 31, "band_gap_eV": 2.14, "magnetic_order": "ferromagnetic", "kind_of_order_is_decided_in_this_method": false}, "notes_on_the_results": {"notes": ["Both edges belong to the majority spin.", "The valence bands are as high at M, to within 0.01 eV.", "The remaining notes are on the crystal's structure and ground state.", "The magnetic order is undecided, since the lowest states are too close to rank with confidence. The spins lie 7.3 Å or more apart and hardly couple, so they would be paramagnetic at all but the lowest temperatures."]}, "run_times": {"this_property": ["HSE06 single point with band energies (18 atoms, 12 k-points, bands at 3 k-points, spin-polarised): 3.5 min on 16 vCPUs (Intel Xeon)."]}}